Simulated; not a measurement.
{"material": "amorphous W₇₆La₂₄", "family": "amorphous metals", "design": {"base": "W", "second": "La", "second_percent": 24, "third": null, "third_percent": 0, "fourth": null, "fourth_percent": 0}, "nominal_atomic_percent": {"La": 24.0, "W": 76.0}, "method": "One cell of this glass, which learned potentials quenched from the melt and DFT then relaxed. One cell's values scatter about the glass's. So fast a quench leaves more disorder than a real glass has, and the composition may really crystallise or unmix. VASP then calculated the cells in r²SCAN at one k-point, without spin. A cell counts as relaxed if no force is over 0.15 eV/Å. For the moduli, our DFT code relaxed the atoms of this cell further, to a tolerance of 0.01 eV/Å, in r²SCAN at one k-point, at VASP's volume and with spin treated as in VASP. No atom moved by more than 0.06 Å. Our DFT code then relaxed the atoms again under each of six strains, at ±1%. A cell gives no moduli if an atom then moves by over 0.15 Å. One k-point is coarse for a metal, so a finer mesh could move the moduli either way. The moduli are Voigt's averages, an upper bound. Neighbours are counted within the mean of their solid-angle shells, and their means are over the atoms. The mean bond length is over all those pairs. The check against measurements used each kind of bond's median instead, and not this mean. The formation energy is from the elements' crystals and molecules, whose runs had their own cutoff and k-meshes, with no correction.", "check_against_measurements": {"summary": "Against measurements on amorphous metals, this method's mean error, and its root-mean-square error in a change, were: density 3% high and 9% (31 cases); Young's modulus 9% low and 17% (58 cases, and 2 with no value). Over amorphous materials of all sorts, they were 1% high and 2% for 50 bond lengths, and 1% high and 13% for 53 coordination numbers. No formation energy or thermal conductivity was compared. Magnetisations were compared almost only for alloys rich in Fe, Co and Ni. The spins start parallel, so a dilute alloy can keep a moment here and really be no ferromagnet, as Co₄₅Y₅₅ did, with 0.12 T. Moduli for which DFT relaxed the atoms under strain, as here, weren't compared with measurements. In those that were, a learned potential proposed how the atoms shift, which relaxes them less fully, and so gives stiffer values. So this record's method is probably further below measured moduli, on average, than that comparison shows.", "properties": {"density": {"bar": "missed, with an error in a change of 9%, against a bar of 5.5% and 80% for predicting no change", "least_change_taken_as_resolved": "10%"}, "Young's modulus": {"bar": "unchecked", "least_change_taken_as_resolved": "22%"}}}, "caution": "Some of these results are doubtful; see the notes after them.", "atoms_in_the_cell": {"La": 24, "W": 76}, "density_g_per_cm3": 12.796, "youngs_modulus_gpa": 58.551, "mean_coordination": 12.18, "mean_bond_length_angstrom": 3.11, "formation_energy_ev_per_atom": 0.493, "bulk_modulus_gpa": 78.489, "shear_modulus_gpa": 21.281, "failures": [], "structure_from_the_learned_potential": {"cubic_cell_side_angstrom": 13.257, "positions_angstrom": {"La": [[1.084, 1.175, 0.14], [9.828, 5.624, 5.093], [5.778, 1.839, 2.874], [6.134, 1.15, 8.603], [6.792, 4.053, 5.915], [11.724, 10.766, 11.792], [11.774, 1.915, 6.698], [8.239, 4.192, 1.829], [7.574, 11.217, 10.907], [4.675, 1.667, 12.769], [11.187, 0.173, 2.556], [7.376, 12.284, 0.674], [6.375, 4.178, 10.415], [0.181, 5.481, 0.45], [8.882, 0.904, 5.131], [9.495, 5.675, 11.883], [13.192, 4.17, 10.377], [0.449, 12.14, 8.531], [9.701, 11.742, 8.138], [9.95, 10.701, 1.662], [2.876, 1.536, 9.674], [1.624, 3.306, 7.329], [9.637, 3.559, 8.609], [0.206, 3.29, 3.684]], "W": [[7.231, 7.672, 10.913], [3.341, 6.917, 0.389], [5.603, 9.193, 13.027], [12.376, 8.7, 1.686], [9.746, 8.499, 10.082], [4.493, 4.182, 7.507], [6.154, 13.126, 5.88], [3.519, 12.821, 7.178], [8.572, 8.917, 4.238], [5.883, 9.06, 4.395], [5.069, 11.057, 2.264], [3.52, 4.078, 4.579], [0.704, 11.087, 1.176], [5.722, 6.576, 8.535], [3.22, 5.091, 9.599], [7.488, 10.481, 6.195], [11.094, 8.565, 4.091], [3.107, 8.527, 5.161], [12.906, 6.41, 3.718], [7.568, 9.059, 8.507], [10.95, 6.447, 8.694], [1.398, 0.605, 5.693], [11.15, 6.199, 1.959], [9.778, 8.614, 6.894], [0.57, 8.694, 4.514], [12.393, 7.44, 10.869], [2.844, 1.783, 3.048], [7.336, 7.429, 6.231], [5.433, 4.56, 0.067], [7.204, 11.627, 3.895], [2.483, 6.007, 3.24], [10.949, 7.881, 12.999], [3.69, 12.965, 4.241], [3.239, 9.117, 11.593], [3.126, 10.263, 7.895], [12.142, 10.182, 6.296], [4.515, 8.018, 2.467], [3.0, 3.971, 1.513], [3.2, 6.459, 7.159], [6.982, 6.751, 3.494], [12.156, 7.435, 6.402], [12.037, 9.08, 8.757], [4.892, 6.41, 5.179], [1.637, 8.194, 2.182], [1.241, 6.097, 5.619], [1.818, 6.692, 11.275], [8.498, 8.929, 12.84], [5.332, 9.379, 10.015], [2.615, 10.515, 3.324], [1.579, 11.189, 5.643], [4.588, 10.966, 5.524], [8.376, 6.421, 8.538], [3.238, 7.921, 9.24], [1.059, 12.998, 3.259], [1.105, 8.78, 7.258], [6.507, 6.827, 0.555], [5.187, 8.769, 7.1], [5.814, 11.381, 8.083], [3.173, 12.692, 1.349], [4.769, 6.733, 11.337], [1.95, 11.48, 12.026], [12.694, 10.867, 3.563], [12.174, 12.683, 5.418], [4.563, 11.68, 12.498], [9.08, 7.468, 1.912], [3.039, 4.399, 12.141], [7.09, 9.269, 1.963], [0.825, 8.709, 12.822], [1.059, 9.37, 10.084], [12.453, 4.991, 7.034], [0.669, 6.541, 8.659], [4.143, 1.782, 5.892], [10.044, 11.06, 4.939], [5.086, 5.225, 2.542], [3.811, 11.645, 9.973], [3.133, 9.877, 0.785]]}}, "structure_relaxed_by_dft": {"cubic_cell_side_angstrom": 13.095, "positions_angstrom": {"La": [[0.783, 1.19, 0.092], [9.728, 5.471, 4.974], [5.707, 1.745, 2.743], [6.144, 1.235, 8.571], [6.786, 3.892, 5.662], [11.614, 10.704, 11.618], [11.619, 1.829, 6.972], [8.242, 4.077, 1.689], [7.608, 11.176, 10.798], [4.322, 1.56, 12.507], [11.053, 0.342, 2.38], [7.424, 12.289, 0.742], [6.266, 4.02, 10.381], [0.221, 5.231, 0.444], [8.847, 0.892, 5.041], [9.355, 5.436, 11.686], [13.022, 3.953, 10.162], [0.364, 12.082, 8.672], [9.662, 11.661, 8.04], [9.94, 10.616, 1.679], [2.522, 1.601, 9.448], [1.588, 3.364, 6.943], [9.458, 3.521, 8.531], [13.055, 3.246, 3.675]], "W": [[7.159, 7.575, 10.782], [3.257, 6.855, 0.37], [5.601, 9.126, 12.866], [12.171, 8.554, 1.7], [9.653, 8.364, 10.041], [4.605, 4.098, 7.385], [6.017, 12.998, 5.808], [3.483, 12.743, 7.206], [8.438, 8.779, 4.216], [5.801, 8.976, 4.372], [5.024, 10.922, 2.248], [3.505, 3.995, 4.433], [0.68, 11.005, 1.089], [5.655, 6.494, 8.506], [3.182, 4.939, 9.385], [7.363, 10.391, 6.156], [10.945, 8.563, 4.121], [3.122, 8.294, 4.872], [12.516, 6.445, 3.385], [7.456, 8.964, 8.427], [10.841, 6.329, 8.637], [1.474, 0.601, 5.703], [10.892, 5.495, 1.644], [9.629, 8.505, 6.864], [0.555, 8.583, 4.459], [12.288, 7.256, 10.741], [2.746, 1.727, 2.978], [7.189, 7.33, 6.2], [5.339, 4.549, 13.07], [7.094, 11.536, 3.852], [2.404, 5.929, 3.182], [10.85, 7.615, 12.877], [3.685, 12.767, 4.241], [3.175, 9.121, 11.362], [3.077, 10.302, 8.267], [12.088, 10.106, 6.248], [4.497, 7.933, 2.404], [2.924, 3.938, 1.475], [3.118, 6.279, 6.965], [6.947, 6.676, 3.409], [11.988, 7.375, 6.344], [11.819, 9.007, 8.66], [4.883, 6.3, 5.083], [1.586, 8.09, 2.106], [1.103, 6.106, 5.44], [1.841, 6.568, 11.14], [8.503, 8.781, 12.687], [5.328, 9.289, 9.944], [2.545, 10.425, 3.292], [1.581, 11.112, 5.677], [4.425, 10.774, 5.649], [8.259, 6.328, 8.44], [3.232, 7.734, 9.109], [1.027, 12.878, 3.249], [1.271, 8.72, 7.203], [6.474, 6.756, 0.532], [4.953, 8.653, 7.076], [5.817, 11.311, 8.058], [3.048, 12.584, 1.383], [4.711, 6.651, 11.223], [1.987, 11.451, 11.838], [12.564, 10.779, 3.538], [12.066, 12.578, 5.414], [4.698, 11.573, 12.512], [9.176, 7.306, 1.943], [2.97, 4.241, 11.918], [7.106, 9.158, 1.908], [0.812, 8.606, 12.651], [0.957, 9.165, 9.949], [12.168, 4.873, 6.979], [0.727, 6.438, 8.47], [4.203, 1.844, 5.798], [9.879, 10.96, 4.908], [5.035, 5.143, 2.46], [4.016, 11.902, 9.974], [3.079, 9.79, 0.763]]}}, "notes_on_the_results": {"known_limit": "A later test found that the cells of amorphous W₇₆La₂₄ have partly unmixed. On average, W is 92% of the atoms in a cell's richer half and 50% in the other, where a random mix would give about 83% and 69%. The means over the cells may therefore depend on their size, and needn't be a uniform film's."}, "run_times": ["melt and quench on the learned potential PET-MAD-S 1.6, 6 runs (100 atoms): 4,806 to 7,398 s each on 4 vCPUs (AMD EPYC, Intel Xeon).", "tight r²SCAN relaxation in our DFT code, 6 runs (100 atoms): 39 to 102 s each on 16 vCPUs (AMD EPYC, Intel Xeon).", "r²SCAN relaxations in our DFT code at a strain of each sign, 18 runs (100 atoms): 83 to 190 s each on 16 vCPUs (AMD EPYC, Intel Xeon)."]}